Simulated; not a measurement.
{"formula": "In2Ga2Sn", "space_group": "C2/m", "property": "electric field gradients and quadrupole couplings", "method": {"name": "r²SCAN", "program": "dft", "known_error": "In our tests on 74 crystals, 83 quadrupole couplings of various elements lay typically 10% from the measured ones, and within 25% four times in five, though small ones can be far off."}, "notes": ["The gradients are for atoms at rest. Vzz is the tensor's principal value of largest size. A coupling is the size of eQVzz/h, for the isotope's tabulated quadrupole moment Q (Stone, IAEA, INDC(NDS)-0833, 2021).", "Spin–orbit coupling is left out, which can move the gradients at and beside In and Sn. In our tests it moved some heavy elements' by next to nothing, and Bi's in Bi₂Se₃ by over half.", "The remaining notes are on the crystal's structure and ground state.", "r²SCAN puts grey tin, the reference for Sn, about 0.1 eV per atom too far below white tin, the metal (against the real difference in Mehl et al., arXiv:2010.07168). So a metal's formation energy can be about 0.1 eV too high for each Sn atom, as our fit to measured intermetallics also finds, with a wide scatter. That changes its energy above the hull only where elemental Sn is a competing phase."], "caution": "Some of these results are doubtful; see the notes after them.", "structure": {"cell": {"a": 17.367, "b": 4.161, "c": 3.288, "beta": 88.74}, "sites": [["In", "4i", 0.3919, 0, 0.5272], ["Ga", "4i", 0.2279, 0, 0.2468], ["Sn", "2a", 0, 0, 0]], "relaxed_in": "r²SCAN", "starting_structure": "a calculated one from the Alexandria database"}, "values": {"sites": {"In": {"Vzz_1e21_V_per_m2": 1.94, "asymmetry": 1.0, "isotope": "115In", "quadrupole_coupling_size_MHz": 36.2, "highest_NQR_line_MHz": 5.52}, "Ga": {"Vzz_1e21_V_per_m2": -4.68, "asymmetry": 0.56, "Vzz_axis": "along b", "isotope": "69Ga", "quadrupole_coupling_size_MHz": 19.4, "highest_NQR_line_MHz": 10.2}, "Sn": {"Vzz_1e21_V_per_m2": 2.96, "asymmetry": 0.44}}}, "ground_state": {"method": "r²SCAN", "program": "dft", "energy_above_hull_meV_per_atom": 114, "magnetic_order": "none"}, "notes_on_the_results": {"notes": ["By Löwdin's projections, Ga's p orbital along the axis of Vzz holds 0.67 electrons, and the two across it 0.58 each on average. These counts move charge from anions to cations, so they compare only between sites with like neighbours, and to about 0.03 electron. In our tests an imbalance of under 0.2 electron followed the gradient poorly.", "At In and Sn, a coarser mesh of k-points may change the gradient by up to a quarter, or by 0.04 × 10²¹ V/m² where it is small.", "Where the asymmetry is near 1, Vzz's sign and axis say little."]}, "run_times": {"this_property": ["r²SCAN single point with electric field gradients, 2 runs (5 atoms): 8 s (1,500 k-points) and 31 s (3,420 k-points) on 16 vCPUs.", "r²SCAN single point (5 atoms, 720 k-points): 42 s on 4 vCPUs (Intel Xeon).", "Together these used 13 vCPU-minutes."]}}